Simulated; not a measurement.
{"formula": "SrBi2O6", "space_group": "P-31m", "property": "effective masses", "method": {"name": "r²SCAN without spin–orbit coupling or phonons, as the bare bands' conductivity masses, averaged over each edge's carriers at 300 K", "program": "The DFT code and BoltzTraP2 26.3.1"}, "notes": ["A carrier's mass is the harmonic mean over directions.", "The distance to the next band is the least at one k-point, among the states within 0.1 eV of the edge.", "Spin–orbit coupling on its heavy atoms can change the masses markedly.", "Coordinates of k are in the reciprocal axes of the conventional cell.", "The remaining notes are on the crystal's structure and ground state.", "The gap in r²SCAN is typically 20 to 30% too narrow, by our tests."], "caution": "Some of these results are doubtful; see the notes after them.", "values": {"electron_mass_mₑ": 0.44, "electron_masses_by_direction_mₑ": {"in the ab plane": 0.4, "along c": 0.55}, "electron_density_of_states_mass_mₑ": 0.43, "effective_density_of_conduction_states_at_300_K_per_cm3": 7e+18, "conduction_bottom_at": "Γ", "distance_to_the_next_conduction_band_eV": 2.16, "hole_mass_mₑ": 5.3, "hole_masses_by_direction_mₑ": {"in the ab plane": 9.5, "along c": 2.8}, "hole_density_of_states_mass_mₑ": 8.6, "effective_density_of_valence_states_at_300_K_per_cm3": 6.3e+20, "valence_top_at": "near k = (0.33, 0.33, 0.24)", "distance_to_the_next_valence_band_eV": 0.08}, "structure": {"cell": {"a": 5.571, "c": 5.368}, "sites": [["Sr", "1a", 0, 0, 0], ["Bi", "2d", "1/3", "2/3", 0.5], ["O", "6k", 0.3707, 0, 0.283]], "relaxed_in": "r²SCAN", "starting_structure": "a measured one from the Crystallography Open Database"}, "ground_state": {"method": "r²SCAN", "program": "dft", "energy_above_hull_meV_per_atom": 21, "magnetic_order": "none"}, "notes_on_the_results": {"notes": ["The remaining notes are on the crystal's structure and ground state.", "Learned potentials relaxed some other structures of this formula and put them higher, and DFT didn't calculate them, so one may still be lower."], "on_the_method": {"known_error": "We have no test on bands as narrow as its holes', whose masses depend strongly on the functional, and whose real carriers often hop as small polarons, while in our tests the electrons' masses of 12 semiconductors were 8% off HSE06's."}}, "run_times": {"this_property": ["r²SCAN single point with band energies, 2 runs (9 atoms, 80 k-points): 5 s (bands at 64 k-points) and 6 s (bands at 65 k-points) on 4 vCPUs (AMD EPYC).", "r²SCAN single point with band energies, 3 runs (9 atoms, 80 k-points): from 9 s (bands at 282 k-points) to 10 s (bands at 320 k-points) on 16 vCPUs (AMD EPYC), summing to 28 s.", "BoltzTraP2, band interpolation and Boltzmann transport (9 atoms, 7 bands, 371 irreducible k-points): 9 s on 4 vCPUs (AMD EPYC).", "Together these used 8.8 vCPU-minutes."]}}